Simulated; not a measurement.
{"formula": "ZrTiCo2Sb2", "space_group": "Pm", "property": "magnetic ground state among collinear orders", "method": {"name": "r²SCAN", "program": "dft", "known_error": "On insulators without a U in our tests, it told rightly whether a magnet has a net moment or is an antiferromagnet in 124 of 135, missed measured ordered moments by 0.4 μB on average, and gave an order to 9 of 22 that really have none. Its competing phases and elements may have used any of our builds. Put on one zero, their energies agreed within 0.13 meV per atom in nine of ten, but about one magnetic run in fifty ended in another state."}, "notes": ["The values leave out spin–orbit coupling.", "r²SCAN puts the magnetic metals Cr, Fe and Co too low in energy beside many of their compounds, so one that has been made can seem unstable, most of all where that element is among its competing phases."], "caution": "Some of these results are doubtful; see the notes after them.", "values": {"magnetic_order": "none", "kind_of_order_is_decided_in_this_method": true, "net_moment_μB_per_formula_unit": 0.0}, "structure": {"cell": {"a": 8.437, "b": 4.217, "c": 12.649, "beta": 109.44}, "sites": [["Zr", "1a", 0, 0, 0], ["Zr", "1a", 0.2504, 0, 0.5011], ["Zr", "1a", 0.501, 0, 0.0018], ["Zr", "1b", 0.3755, 0.5, 0.2513], ["Ti", "1a", 0.7531, 0, 0.5036], ["Ti", "1b", 0.1244, 0.5, 0.75], ["Ti", "1b", 0.6268, 0.5, 0.7515], ["Ti", "1b", 0.8774, 0.5, 0.2538], ["Co", "1a", 0.06, 0, 0.6284], ["Co", "1a", 0.3136, 0, 0.1259], ["Co", "1a", 0.569, 0, 0.628], ["Co", "1a", 0.8143, 0, 0.1306], ["Co", "1b", 0.1811, 0.5, 0.3751], ["Co", "1b", 0.4369, 0.5, 0.8709], ["Co", "1b", 0.695, 0.5, 0.3806], ["Co", "1b", 0.9343, 0.5, 0.8706], ["Sb", "1a", 0.12, 0, 0.2513], ["Sb", "1a", 0.3756, 0, 0.75], ["Sb", "1a", 0.6344, 0, 0.2569], ["Sb", "1a", 0.8742, 0, 0.7485], ["Sb", "1b", 0.2483, 0.5, 0.9961], ["Sb", "1b", 0.5089, 0.5, 0.505], ["Sb", "1b", 0.7507, 0.5, 0.0016], ["Sb", "1b", 0.9969, 0.5, 0.5039]], "relaxed_in": "r²SCAN", "starting_structure": "a calculated one from the Open Quantum Materials Database"}, "ground_state": {"method": "r²SCAN", "program": "dft", "energy_above_hull_meV_per_atom": 14}, "notes_on_the_results": {"notes": ["No moments survive from a start with parallel spins.", "Without spin–orbit coupling, a narrow gap in r²SCAN of a compound of Sb, Te, Hg or Tl can be too wide as well as too narrow."]}}